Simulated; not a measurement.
{"formula": "Ti5IrZn2", "space_group": "I4/mmm", "property": "plasma frequency and Fermi velocity", "method": {"name": "r²SCAN", "program": "The DFT code and BoltzTraP2 26.3.1", "known_error": "In our tests on 28 metals, its plasma frequencies missed the measured ones by 13% in the median and were mostly too high, most of all in the magnets Fe and FeSn, at 1.7 and 2.6 times the measured."}, "notes": ["BoltzTraP2 interpolated the bands from 614 irreducible k-points. The sums over the Fermi surface are at 300 K, without spin–orbit coupling. The plasma frequency is Drude's, unscreened. All electrons are taken to have one mean free path λ, which isn't calculated. Correlations that make electrons heavier are left out.", "These are the figures of the magnetic order that is given, and can change much with that order.", "The remaining notes are on the crystal's structure and ground state.", "r²SCAN can give a metal moments that are too large, or that the real one lacks, and can choose the wrong order."], "structure": {"cell": {"a": 4.458, "c": 12.477}, "sites": [["Ti", "2a", 0, 0, 0], ["Ti", "8g", 0, 0.5, 0.1241], ["Ir", "2b", 0, 0, 0.5], ["Zn", "4e", 0, 0, 0.2463]], "relaxed_in": "r²SCAN", "starting_structure": "a calculated one from the Alexandria database"}, "values": {"plasma_frequency_eV": 1.8, "rms_fermi_velocity_1e5_m_per_s": 1.75, "resistivity_times_mean_free_path_1e-16_ohm_m2": 29.3, "lowest_plasma_frequency_eV": 1.53, "highest_plasma_frequency_eV": 1.91, "resistivity_times_mean_free_path_along_best_axis_1e-16_ohm_m2": 26.6, "resistivity_times_mean_free_path_along_worst_axis_1e-16_ohm_m2": 36.7}, "ground_state": {"method": "r²SCAN", "program": "dft", "energy_above_hull_meV_per_atom": 40, "magnetic_order": "antiferromagnetic"}, "notes_on_the_results": {"notes": ["The plasma frequency is 1.91 eV in the ab plane and 1.53 along c, with a root mean square of 1.80. On their own k-mesh, these sums have 0.63 states per eV and atom at the Fermi level.", "The resistivity times λ is 26.6 × 10⁻¹⁶ Ω m² in the ab plane and 36.7 along c, with a harmonic mean of 29.3."]}, "run_times": {"this_property": ["r²SCAN single point with band energies, 6 runs (16 atoms, 392 k-points, spin-polarised): from 51 s (bands at 86 k-points) to 84 s (bands at 320 k-points) on 16 vCPUs (AMD EPYC), summing to 6.9 min.", "BoltzTraP2, band interpolation and Boltzmann transport, 3 runs (16 atoms, 20 bands): from 7 s (86 irreducible k-points) to 7 s (614 irreducible k-points) on 4 vCPUs (AMD EPYC), summing to 21 s.", "Together these used 1.9 vCPU-hours."]}}